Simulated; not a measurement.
{"formula": "K2Sn(NH2)6", "space_group": "R-3", "property": "point defect", "of": {"defect": "Sb on Sn's site"}, "method": {"name": "DD-RSH-CAM supercell at one k-point, with the atoms held where r²SCAN left them after a search in PBEsol, and corrected for its size", "program": "VASP 6.6.1, with our DFT code for the band gap and the permittivities, and pydefect 0.10.1 for the correction", "known_error": "Seventeen donors' levels were 0.19 eV from measured ones on average, but the six deeper than 0.1 eV were 0.4 off and the worst 1.7."}, "notes": ["Charges from +1 to −1 were calculated, in a supercell of 84 atoms whose images lie 9.9 Å apart. There, at one mean-value k-point, away from Γ, VASP relaxed twelve defect structures with PBEsol, and then, with r²SCAN, the best at each charge that the defect held. A relaxation stops, often at its first step in the second functional, once it is predicted to gain under 4 meV more in the first or 8 meV in the second, and that gain is counted. One that runs out of steps may have up to 50 meV left. The size correction (after Kumagai and Oba) uses a static permittivity of 4.7 to 5.3 by axis.", "VASP then ran DD-RSH-CAM on four of the defect's structures and on the perfect cell, with the atoms held. Those are the states that were stable in r²SCAN or might become so, and the hybrid hasn't tested any other charge. The valence-band top is the perfect cell's highest level, moved by r²SCAN's step from its k-point to the true top, and the gap of 6.0 eV is DD-RSH-CAM's by our DFT code. These values leave out spin–orbit coupling, which hardly changes the ground state's gap. DD-RSH-CAM's share of exact exchange falls from 100% at short range to 38% at long range, which is the inverse of the crystal's electronic permittivity, and is half way between at 0.4 Å.", "Only the nearest neighbours are listed, so longer bonds may be left out.", "The remaining notes are on the crystal's structure and ground state.", "The gap in r²SCAN is typically 20 to 30% too narrow, by our tests."], "caution": "Some of these results are doubtful; see the notes after them.", "values": {"host_band_gap_eV": 6.05, "stable_charges": null, "transition_levels": [{"charges": "+1/-1", "above_valence_band_eV": null, "below_conduction_band_eV": null}]}, "structure": {"cell": {"a": 6.317, "c": 20.026}, "sites": [["K", "6c", 0, 0, 0.178], ["Sn", "3a", 0, 0, 0], ["N", "18f", 0.003, 0.2795, 0.0657], ["H", "18f", 0.0421, 0.7636, 0.2957], ["H", "18f", 0.0692, 0.5534, 0.2584]], "relaxed_in": "r²SCAN", "starting_structure": "a calculated one from the Materials Project"}, "ground_state": {"method": "r²SCAN", "program": "our DFT code", "energy_above_hull_meV_per_atom": 0, "magnetic_order": "none"}, "notes_on_the_results": {"notes": ["As the Fermi level rises through the gap, the defect's charge seems to go from +1 to −1. (+1/−1) isn't settled: at a charge of 0, the study in r²SCAN, with self-interaction taken out, traps its electron, and the hybrid binds it less than that study does, and by under 0.6 eV if at all, on a structure from that study. Whatever that state's energy, the charges +1 and −1 cross 5.16 eV above the valence-band top and 0.89 eV below the conduction-band bottom, so the donor level is at least that deep. The charge of −1 may not be stable at all, since the state at a charge of 0 may lie lower.", "Counting from the valence-band top, the study from r²SCAN's energies, in HSE06's gap of 3.8 eV, has (+1/0) at 2.74 eV; (0/−1) unsettled at 3.68 eV. That puts (+1/0) 1.09 eV below HSE06's conduction-band bottom. That study's energy at a charge of 0 isn't plain r²SCAN's, whose self-interaction tends to spread a carrier. The trapped electron's energy is taken from its orbital, as calculated in the same structure without that carrier. Not all of that study's levels are settled.", "At a charge of +1, it has 6 N at 2.11 Å and 12 H at 2.60 to 2.63 Å, where Sn had 6 N at 2.19 Å and 12 H at 2.67 Å. At a charge of −1, it has 5 N at 2.14 to 2.34 Å and 10 H at 2.60 to 2.82 Å, where Sn had 6 N at 2.19 Å and 12 H at 2.67 Å (of which 1 N is now 4.00 Å away and 2 H are now 3.05 to 4.40 Å away), and lies 0.3 Å off the site, and one N atom has moved 2.1 Å away from the defect's site.", "At a charge of −1, DD-RSH-CAM leaves a force of 1.4 eV/Å, net of any in the perfect cell, on an atom, so that state might gain up to some tenths of an eV by relaxing. With self-interaction taken out, the study in r²SCAN traps an electron 1.09 eV from the conduction-band bottom, at a charge of 0. Methods can differ by half an eV or more on such a carrier, even on one structure.", "These further numbers aren't settled. A state at a charge of 0 isn't counted, since a carrier is bound less than in r²SCAN with its self-interaction taken out. If it is counted, then by DD-RSH-CAM's own states, at +1, 0 and −1, the metastable (+1/0) lies 0.34 eV below the conduction-band bottom."]}, "run_times": {"this_property": ["Our DFT code, r²SCAN DFPT permittivity and Born charges with their ground state (21 atoms, 81 k-points, further k-points of its own for the field's response): 11 s on 16 vCPUs (AMD EPYC).", "Our DFT code, RPA@r²SCAN dielectric matrix at one q-point with its ground state (21 atoms, 4 k-points, 962 empty bands, 150 eV screening cutoff): 15 s on 16 vCPUs (AMD EPYC).", "Our DFT code, DD-RSH-CAM single point (21 atoms, 50 k-points): 34 s on 16 vCPUs (AMD EPYC).", "Our DFT code, r²SCAN single point (21 atoms, 50 k-points): 6 s on 4 vCPUs (AMD EPYC).", "Our DFT code, HSE06 single point (21 atoms, 50 k-points): 31 s on 16 vCPUs (AMD EPYC).", "Our DFT code, r²SCAN single point with band energies (21 atoms, 98 k-points, bands at 4 k-points): 9 s on 4 vCPUs (AMD EPYC).", "Our DFT code, r²SCAN DFPT Γ-point phonons, permittivity and Born charges with their ground state (21 atoms, 81 k-points, further k-points of its own for the field's response): 32 s on 16 vCPUs (AMD EPYC).", "pydefect, finite-size charge corrections, 21 runs: 2 to 4 s each on 4 vCPUs (AMD EPYC), summing to 59 s.", "Its runs, timed or not, include those on the perfect crystal, and the semilocal search for the defect's structures."]}}